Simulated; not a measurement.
{"formula": "ZnIn2Te3Se", "space_group": "P1", "property": "point defect", "of": {"defect": "Se vacancy"}, "method": {"name": "HSE06 supercell at one k-point, with the atoms held where r²SCAN+rVV10 left them after a search in PBEsol, and corrected for its size", "program": "VASP 6.6.1, with our DFT code for the band gap and the permittivities, and pydefect 0.10.1 for the correction", "known_error": "Seven anion vacancies' levels were 0.5 eV from measured ones on average."}, "notes": ["Charges from +2 to −4 were calculated, in a supercell of 49 atoms whose images lie 11.3 Å apart. There, at one mean-value k-point, away from Γ, VASP relaxed 19 defect structures with PBEsol, and then, with r²SCAN+rVV10, the best at each charge that the defect held. A relaxation stops, often at its first step in the second functional, once it is predicted to gain under 4 meV more in the first or 8 meV in the second, and that gain is counted. One that runs out of steps may have up to 50 meV left. The size correction (after Kumagai and Oba) uses a static permittivity of 11.1 to 11.8 by axis.", "The remaining notes are on the crystal's structure and ground state.", "The gap in r²SCAN+rVV10 is typically 20 to 30% too narrow, by our tests.", "With spin–orbit coupling a gap in r²SCAN+rVV10 is usually too narrow, so it needn't be nearer the real one than the gap without."], "caution": "Some of these results are doubtful; see the notes after them.", "structure": {"cell": {"a": 6.047, "b": 6.06, "c": 7.409, "alpha": 65.96, "beta": 65.98, "gamma": 89.43}, "sites": [["Zn", "1a", 0, 0, 0], ["In", "1a", 0.2355, 0.7572, 0.4841], ["In", "1a", 0.4818, 0.5195, 0.9975], ["Te", "1a", 0.393, 0.3567, 0.7263], ["Te", "1a", 0.6425, 0.1416, 0.2621], ["Te", "1a", 0.8585, 0.9348, 0.7283], ["Se", "1a", 0.0877, 0.6283, 0.247]], "relaxed_in": "r²SCAN+rVV10", "starting_structure": "a calculated one from the Open Quantum Materials Database"}, "values": {"host_band_gap_eV": 1.64, "stable_charges": [2, 0, -2], "transition_levels": [{"charges": "+2/0", "above_valence_band_eV": 0.31, "below_conduction_band_eV": 1.33}, {"charges": "0/-2", "above_valence_band_eV": 1.56, "below_conduction_band_eV": 0.08}]}, "ground_state": {"method": "r²SCAN+rVV10", "program": "our DFT code", "energy_above_hull_meV_per_atom": 9, "magnetic_order": "none"}, "notes_on_the_results": {"notes": ["VASP then ran HSE06 on five of the defect's structures and on the perfect cell, with the atoms held. Those are the states that were stable in r²SCAN or might become so, and the hybrid hasn't tested any other charge. The valence-band top is the perfect cell's highest level, moved by r²SCAN's step from its k-point to the true top, and the gap of 1.6 eV is HSE06's by our DFT code. These values leave out spin–orbit coupling, which narrows the ground state's gap by 0.21 eV.", "As the Fermi level rises through the gap, the defect's charge goes from +2 to 0, then −2. (+2/0) lies 0.31 eV above the valence-band top and 1.33 eV below the conduction-band bottom. It takes more than one electron at once (negative U), and there the charge +1 lies 0.46 eV higher. (0/−2) lies 1.56 eV above the valence-band top and 0.08 eV below the conduction-band bottom. It takes more than one electron at once (negative U), and there the charge −1 lies 0.11 eV higher.", "Counting from the valence-band top, the study from r²SCAN+rVV10's energies, in the same gap, has (+2/0) at 0.14 eV; (0/−2) at 1.44 eV.", "At a charge of +2, its nearest Zn (at first 2.47 Å away) moves about 0.75 Å outwards, and its 2 nearest In (at first 2.63 Å away) move about 0.75 Å outwards. At a charge of 0, its nearest Zn (at first 2.47 Å away) moves about 0.75 Å outwards, and its 2 nearest In (at first 2.63 Å away) move about 0.5 Å inwards. At a charge of −2, its nearest Zn (at first 2.47 Å away) moves about 0.85 Å inwards, and its 2 nearest In (at first 2.63 Å away) move about 0.45 Å inwards.", "That near the conduction-band bottom, and at so high a charge, (0/−2) may not lie in the gap at all, given the error of the correction for the cell's size."]}, "run_times": {"this_property": ["Our DFT code, r²SCAN single point, 2 runs (7 atoms): 15 s (48 k-points) and 35 s (180 k-points) on 4 vCPUs (AMD EPYC).", "Our DFT code, r²SCAN single point with band energies (7 atoms, 48 k-points, bands at 196 k-points): 14 s on 16 vCPUs (AMD EPYC).", "Our DFT code, r²SCAN single point with band energies (7 atoms, 48 k-points, bands at 22 k-points): 16 s on 4 vCPUs (AMD EPYC).", "Our DFT code, HSE06 single point with band energies (7 atoms, 100 k-points, bands at 3 k-points): 2.4 min on 32 vCPUs (Intel Xeon).", "Our DFT code, r²SCAN single point with band energies (7 atoms, 100 k-points, bands at 4 k-points): 20 s on 4 vCPUs (Intel Xeon).", "Our DFT code, r²SCAN DFPT Γ-point phonons, permittivity and Born charges with their ground state (7 atoms, 120 k-points, 448-point k-mesh for the density and further k-points of its own for the field's response): 4.7 min on 16 vCPUs (Intel Xeon).", "pydefect, finite-size charge corrections, 26 runs: 2 to 3 s each on 4 vCPUs, summing to 61 s.", "Its runs, timed or not, include those on the perfect crystal, and the semilocal search for the defect's structures."]}}